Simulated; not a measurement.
{"formula": "Li3ScU2Se6", "space_group": "C2/m", "property": "magnetic ground state among collinear orders", "method": {"name": "r²SCAN", "program": "dft", "known_error": "On compounds of Ce, Yb and the actinides in our tests, it told rightly whether a magnet has a net moment or is an antiferromagnet in 29 of 41, and gave moments to 30 of 43 that have no magnetic order. Its competing phases and elements may have used any of our builds. Put on one zero, their energies agreed within 0.13 meV per atom in nine of ten, but about one magnetic run in fifty ended in another state."}, "notes": ["The moments are spins alone, and a site's is that within a sphere whose radius is about 0.4 of its atom's shortest bond.", "The values with spin–orbit coupling rest on a further run, with no atom moved and the spins started along c. All the others leave it out. A small change in an actinide's spin doesn't show that the coupling matters little.", "The polarisation is averaged over about 0.1 eV.", "A partly filled 5f shell has several states in r²SCAN, and a calculation can end in one that is up to 0.1 eV per atom above the lowest, with another gap and another ranking of the magnetic orders.", "The moments on uranium are the spins alone, without the orbital moment, which opposes the spin and is usually as large or larger. The real moments on uranium, and their order, may be quite different, or they may vanish.", "r²SCAN can give a metal moments that are too large, or that the real one lacks, and can choose the wrong order."], "caution": "Some of these results are doubtful; see the notes after them.", "structure": {"cell": {"a": 7.045, "b": 12.226, "c": 6.904, "beta": 109.68}, "sites": [["Li", "2a", 0, 0, 0], ["Li", "4g", 0, 0.3416, 0], ["Sc", "2d", 0, 0.5, 0.5], ["U", "4h", 0, 0.1677, 0.5], ["Se", "4i", 0.2665, 0, 0.7492], ["Se", "8j", 0.2416, 0.3426, 0.7538]], "relaxed_in": "r²SCAN", "starting_structure": "a calculated one from the Alexandria database"}, "values": {"magnetic_order": "ferromagnetic", "kind_of_order_is_decided_in_this_method": false, "net_moment_μB_per_formula_unit": 6.0, "magnetisation_T": 0.25, "site_moments_μB": {"Sc": 0.13, "U": 2.6}, "spin_polarisation_at_fermi_level_percent": 100, "whole_band_gap_of_the_insulating_spin_eV": 2.36, "with_spin_orbit": {"sizes_of_spin_moments_μB": {"U": 2.45}, "net_spin_moment_μB_per_formula_unit": 5.78}, "without_it_on_the_same_k_points": {"sizes_of_spin_moments_μB": {"U": 2.59}, "net_spin_moment_μB_per_formula_unit": 6.0}, "list_of_orders_from_another_structure_or_filling": [{"order": "spins opposed in half of the U–U pairs at 4.06 Å, none at 4.10 Å and 1/4 at 6.89 Å", "energy_meV_per_magnetic_atom": -19.2}, {"order": "spins opposed in half of the U–U pairs at 4.06 Å, none at 4.10 Å and 3/4 at 6.89 Å", "energy_meV_per_magnetic_atom": -18.3}, {"order": "spins opposed in half of the U–U pairs at 4.06 Å, all at 4.10 Å and 1/4 at 6.89 Å", "energy_meV_per_magnetic_atom": -8.9}, {"order": "spins opposed in half of the U–U pairs at 4.06 Å, all at 4.10 Å and 3/4 at 6.89 Å", "energy_meV_per_magnetic_atom": -6.9}, {"order": "parallel spins", "energy_meV_per_magnetic_atom": 0}, {"order": "spins opposed in all of the U–U pairs at 4.06 Å, none at 4.10 Å and half at 6.89 Å", "energy_meV_per_magnetic_atom": 2.3}]}, "ground_state": {"method": "r²SCAN", "program": "dft", "energy_above_hull_meV_per_atom": 27}, "notes_on_the_results": {"notes": ["By their coarse meshes of k-points, the list's energies can be several meV off.", "The runs in the list of orders had another structure, spin state or filling of the orbitals than the ground state, so their energies don't measure the coupling of its spins.", "The magnetic order is undecided, since an order that lay near or below parallel spins in rougher runs has no final run on this structure. The values are for the lowest that has one.", "This is the lowest state found from 13 collinear starts. The list's distances and energies, per U, are from rougher runs with fewer k-points, on the structure to which parallel spins first relaxed. With the two compared states relaxed and with the full k-points, the best other state lies 17.2 meV per U higher. The list leaves out further states, from +3.4 up.", "Parallel spins gain 38 meV per U by a distortion that changes the crystal's symmetry, to which an opposed order led. Much of that gain may come from another filling of the f orbitals, and not from the atoms' moves.", "Another order, which lay 18.3 meV per U below parallel spins in the rougher runs, has no final run on this state's structure. So their lead may be smaller.", "It is a half-metal, with its gap in the minority spin. r²SCAN puts the filled 5f levels of uranium too high and the empty ones too low, which can close a gap, and then makes its magnetic order and spin polarisation unreliable.", "The ground state's bands, in r²SCAN, touch or overlap only slightly, and that functional can close a real gap.", "Spin–orbit coupling takes the ground state's density of states at the Fermi level from 0.07 to 0.00 per eV per atom."]}}